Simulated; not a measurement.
{"formula": "Rb2AcSbTe4", "space_group": "P2/m", "property": "band gap", "method": {"name": "HSE06, without phonons or spin–orbit coupling, but for the values that name the coupling", "program": "dft", "known_error": "In our tests on 150 semiconductors to which it gave 1 to 4 eV, HSE06 missed the measured gap by 0.3 eV on average, and was up to about 1 eV too narrow in ionic ones."}, "notes": ["The change that spin–orbit coupling makes to the gap is from HSE06 made self-consistent with it.", "In our tests on 16 gaps under 4 eV, HSE06 with the coupling was 0.2 eV narrower than measured on average, and it can be 1 eV narrower in an ionic crystal.", "Coordinates of k are in the reciprocal axes of the conventional cell."], "values": {"band_gap_eV": 1.68, "gap_type": "indirect", "valence_top_at": "zone-boundary point k = (0, 0.5, 0)", "conduction_bottom_at": "zone-boundary point k = (0.5, 0, 0)", "least_direct_gap_eV": 1.88, "least_direct_gap_at": "zone-boundary point k = (0.5, 0, 0)", "band_gap_with_spin_orbit_eV": 1.51, "least_direct_gap_with_spin_orbit_eV": 1.68}, "structure": {"cell": {"a": 8.13, "b": 4.673, "c": 8.874, "beta": 107.66}, "sites": [["Rb", "1a", 0, 0, 0], ["Rb", "1e", 0.5, 0.5, 0], ["Ac", "1f", 0, 0.5, 0.5], ["Sb", "1g", 0.5, 0, 0.5], ["Te", "2m", 0.2547, 0, 0.7124], ["Te", "2n", 0.2819, 0.5, 0.2967]], "relaxed_in": "r²SCAN+rVV10", "starting_structure": "a calculated one from the Alexandria database"}, "ground_state": {"method": "r²SCAN+rVV10", "program": "dft", "energy_above_hull_meV_per_atom": 29, "band_gap_eV": 1.43, "band_gap_with_spin_orbit_eV": 1.21, "magnetic_order": "none"}, "run_times": {"this_property": ["HSE06 single point with band energies (8 atoms, 50 k-points, bands at 10 k-points): 67 s on 32 vCPUs (Intel Xeon).", "HSE06 single point with band energies (8 atoms, 12 k-points, bands at 1 k-point): 13 s on 16 vCPUs (Intel Xeon).", "HSE06+SOC single point with band energies (8 atoms, 12 k-points, bands at 1 k-point): 5.2 min on 32 vCPUs (Intel Xeon).", "Together these used 3.4 vCPU-hours."]}}